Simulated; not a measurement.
{"formula": "GdBrF2", "space_group": "R-3m", "property": "magnetic ordering temperature, exchange couplings and magnons", "method": {"name": "r²SCAN+rVV10 fit to collinear orders' energies, with a classical Monte Carlo", "program": "The DFT code and UppASD 6.0.2", "known_error": "Our tests had too few crystals with such spins to give its error."}, "notes": ["These values belong to the calculated collinear order, which may well not be the real one, and another order would have others.", "The couplings are from the energies of collinear orders, with the relaxed crystal held. 16 runs were made, in cells of up to 32 atoms. The k-meshes have 18 to 100 points.", "The Curie–Weiss temperature is much rougher than an ordering temperature, and can have the wrong sign where couplings compete.", "A coupling's neighbours are the number of such pairs that an atom of its first site has, on average.", "With the same couplings, quantum spins S would have mean-field and Curie–Weiss temperatures (S + 1)/S times as large as these classical ones.", "The model leaves out the spins' dipolar energy, which matters where they order at a few kelvin.", "The remaining notes are on the crystal's structure and ground state.", "The gap of a halide in r²SCAN+rVV10 is typically 25 to 35% too narrow, by our tests.", "r²SCAN+rVV10 can choose the wrong magnetic order, or give one to a crystal that really has none."], "caution": "Some of these results are doubtful; see the notes after them.", "structure": {"cell": {"a": 3.989, "c": 31.385}, "sites": [["Gd", "6c", 0, 0, 0.1125], ["Br", "6c", 0, 0, 0.2833], ["F", "6c", 0, 0, 0.1856], ["F", "6c", 0, 0, 0.4511]], "relaxed_in": "r²SCAN+rVV10", "starting_structure": "a calculated one, made by putting other elements into a structure from the Materials Project or the Crystallography Open Database and relaxing it with the learned potential PET-OMat"}, "values": {"curie_temperature_K": 2.4, "mean_field_temperature_K": 4.3, "curie_weiss_temperature_K": 4.3, "model_keeps_the_order": true, "magnon_bandwidth_meV": 0.43, "mean_spins_with_what_they_induce_μB": {"Gd": 7.0}, "chief_couplings": [{"pair": "Gd–Gd", "distance_Å": 3.99, "neighbours": 6, "J_meV": 0.11}, {"pair": "Gd–Gd", "distance_Å": 4.11, "neighbours": 3, "J_meV": 0.15}, {"pair": "Gd–Gd", "distance_Å": 5.73, "neighbours": 3, "J_meV": 0.0}, {"pair": "Gd–Gd", "distance_Å": 7.98, "neighbours": 6, "J_meV": 0.0}]}, "ground_state": {"method": "r²SCAN+rVV10", "program": "dft", "energy_above_hull_meV_per_atom": 0, "magnetic_order": "ferromagnetic", "kind_of_order_is_decided_in_this_method": false}, "notes_on_the_results": {"notes": ["They are fitted to E = −Σ J e·e over pairs of unit vectors, so a positive J favours parallel spins. There are 7 couplings, out to 8.0 Å, which take in those of longer bonds. Of the couplings, 3 are too small to tell from none, and taken as none. The fit misses the energies by 0.00 meV per spin, where those energies span 0.76 meV per spin.", "All of one atom's couplings add up to: Gd +1.10 meV.", "In the model this order is stable against every small turn, so no spiral, canting or other order lies lower.", "In one direction its order has next to no stiffness, since its layers or chains are hardly coupled or since couplings cancel, and a lone layer or chain of such spins never quite orders. So the Monte Carlo's figure is only an estimate: the temperature at which the order spreads across the finite sample that was simulated, or across one of its layers. Whether and where the real crystal orders would depend on its anisotropy and on quantum fluctuations, which are left out.", "The magnons are from linear spin-wave theory without anisotropy, and some spins twist almost freely, at least in one direction, so no stiffness is given for the long waves.", "The remaining notes are on the crystal's structure and ground state.", "The magnetic order is undecided, since the lowest states are too close to rank with confidence."]}, "run_times": {"this_property": ["r²SCAN+rVV10 single point, 10 runs (spin-polarised): from 14 s (8 atoms, 100 k-points) to 27 s (16 atoms, 36 k-points) on 4 vCPUs (Intel Xeon), summing to 3.6 min.", "r²SCAN+rVV10 single point, 6 runs (32 atoms, 18 k-points, spin-polarised): 12 to 34 s each on 16 vCPUs (Intel Xeon), summing to 1.9 min.", "UppASD, classical Heisenberg Monte Carlo temperature scan with the model's ground state and spin waves (2 spins and 18 couplings per cell, supercells of some thousands of spins): 35 s on 16 vCPUs (AMD EPYC).", "Together these used 54 vCPU-minutes."]}}